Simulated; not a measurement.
{"formula": "KCo2PdCl8", "space_group": "P-1", "property": "effective masses", "method": {"name": "r²SCAN+U+rVV10 without spin–orbit coupling or phonons, as the bare bands' conductivity masses, averaged over each edge's carriers at 300 K", "program": "The DFT code and BoltzTraP2 26.3.1"}, "notes": ["A carrier's mass is the harmonic mean over directions.", "The distance to the next band is the least at one k-point, among the states within 0.1 eV of the edge.", "A density-of-states mass is that of one band with both spins which would hold as many carriers.", "The moments are held in their order, which a real crystal may have lost at 300 K. Another order, even of nearly the same energy, can halve or double a heavy mass.", "Values are capped at 50 mₑ. A heavier mass is only rough, and the interpolation's noise can make it far too light.", "These masses can depend strongly on the U, and with the same U two codes differed by a quarter in one of our tests. Real carriers in such a crystal may hop as small polarons, which are left out.", "Coordinates of k are in the reciprocal axes of the conventional cell.", "The remaining notes are on the crystal's structure and ground state.", "r²SCAN+U+rVV10 can choose the wrong magnetic order, or give one to a crystal that really has none."], "caution": "Some of these results are doubtful; see the notes after them.", "values": {"electron_mass_mₑ": 10, "electron_masses_by_direction_mₑ": {"at 9° from [110]": 5.3, "at 8° from [1−10]": 9.9, "normal to the ab plane": "over 50"}, "electron_density_of_states_mass_mₑ": 5.8, "effective_density_of_conduction_states_at_300_K_per_cm3": 3.5e+20, "conduction_bottom_at": "zone-boundary point k = (0.5, 0.5, 0.5)", "distance_to_the_next_conduction_band_of_its_spin_eV": 2.18, "distance_to_the_conduction_bottom_of_the_other_spin_eV": 0.3, "hole_mass_mₑ": 2.7, "hole_masses_by_direction_mₑ": {"at 21° from [1−1−1]": 1.5, "at 22° from [110]": 4.2, "at 8° from [1−11]": 4.9}, "hole_density_of_states_mass_mₑ": 1.7, "effective_density_of_valence_states_at_300_K_per_cm3": 5.7e+19, "valence_top_at": "zone-boundary point k = (0, 0, 0.5)", "distance_to_the_next_valence_band_of_its_spin_eV": 0.46, "distance_to_the_valence_top_of_the_other_spin_eV": 0.52}, "structure": {"cell": {"a": 6.041, "b": 6.073, "c": 9.402, "alpha": 72.18, "beta": 74.41, "gamma": 61.88}, "sites": [["K", "1a", 0, 0, 0], ["Co", "2i", 0.2455, 0.2299, 0.2692], ["Pd", "1h", 0.5, 0.5, 0.5], ["Cl", "2i", 0.1342, 0.7883, 0.6669], ["Cl", "2i", 0.2204, 0.5705, 0.3414], ["Cl", "2i", 0.3293, 0.3178, 0.0209], ["Cl", "2i", 0.4221, 0.1512, 0.6526]], "relaxed_in": "r²SCAN+U+rVV10 (U = 2.3 eV on Co)", "starting_structure": "a calculated one from the Alexandria database"}, "ground_state": {"method": "r²SCAN+U+rVV10", "program": "dft", "energy_above_hull_meV_per_atom": 103, "magnetic_order": "ferrimagnetic", "kind_of_order_is_decided_in_this_method": false}, "notes_on_the_results": {"notes": ["Electrons, whose edge lies at the zone-boundary point k = (0.5, 0.5, 0.5): 5.31 mₑ at 9° from [110], 9.93 at 8° from [1−10] and 120 normal to the ab plane, with a harmonic mean of 10.1. Their density-of-states mass, that of one band with both spins which would hold as many carriers as all their valleys do, is 5.82 mₑ. At the edge's own wavevector, the next band of its spin lies 2.33 eV higher. Among the states within 0.1 eV of the edge, that vertical distance falls to about 2.18 eV. The other spin's edge lies about 0.30 eV higher.", "HSE06 puts the conduction bottom at zone-boundary point k = (0.5, 0.5, 0), so the electrons' masses may differ from these.", "The gap of these bands, 0.40 eV, is well under HSE06's, 1.28, but HSE06 can overstate the gaps of such compounds, so either may be the nearer.", "The real crystal may be a metal, without these band edges.", "The remaining notes are on the crystal's structure and ground state.", "The crystal's relaxation began in space group R-3 with 12 atoms in the primitive cell, and didn't keep that symmetry.", "The magnetic order is undecided, since an order that lay near or below parallel spins in rougher runs has no final run on this structure.", "The crystal has moments on Pd, which has no U, and in our tests on such compounds the gap in r²SCAN+U+rVV10 was typically a third of HSE06's."], "on_the_method": {"known_error": "We have no test on magnets or on bands as narrow as its electrons', whose masses depend strongly on the functional and the U, and whose real carriers often hop as small polarons."}}, "run_times": {"this_property": ["r²SCAN+U+rVV10 single point with band energies, 6 runs (12 atoms, 144 k-points, spin-polarised): from 30 s (bands at 43 k-points) to 89 s (bands at 320 k-points) on 16 vCPUs (Intel Xeon), summing to 5.0 min.", "BoltzTraP2, band interpolation and Boltzmann transport (12 atoms, 5 bands, 419 irreducible k-points): 8 s on 4 vCPUs (AMD EPYC).", "Together these used 80 vCPU-minutes."]}}